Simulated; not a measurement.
{"formula": "Sb3O4F", "space_group": "Cc", "property": "effective masses", "method": {"name": "r²SCAN without spin–orbit coupling or phonons, as the bare bands' conductivity masses, averaged over each edge's carriers at 300 K", "program": "The DFT code and BoltzTraP2 26.3.1", "known_error": "We have no test on bands as narrow as its holes', whose masses depend strongly on the functional, and whose real carriers often hop as small polarons, while in our tests the electrons' masses of 12 semiconductors were 8% off HSE06's."}, "notes": ["The layers lie in the bc plane.", "A carrier's mass is the harmonic mean over directions.", "The distance to the next band is the least at one k-point, among the states within 0.1 eV of the edge.", "Spin–orbit coupling on its heavy atoms can change the masses markedly.", "Values are capped at 50 mₑ. A heavier mass is only rough, and the interpolation's noise can make it far too light.", "Coordinates of k are in the reciprocal axes of the conventional cell.", "The remaining notes are on the crystal's structure and ground state.", "The gap in r²SCAN is typically 20 to 30% too narrow, by our tests."], "caution": "The crystal's structure or ground state is in some doubt; see the notes after the results.", "structure": {"cell": {"a": 21.511, "b": 4.947, "c": 5.643, "beta": 108.16}, "sites": [["Sb", "4a", 0, 0.1915, 0], ["Sb", "4a", 0.15, 0.2987, 0.5151], ["Sb", "4a", 0.3514, 0.2453, 0.8802], ["O", "4a", 0.0509, 0.0646, 0.3547], ["O", "4a", 0.105, 0.5524, 0.6766], ["O", "4a", 0.3693, 0.0787, 0.5915], ["O", "4a", 0.4407, 0.3789, 0.0342], ["F", "4a", 0.2141, 0.3969, 0.0221]], "relaxed_in": "r²SCAN", "starting_structure": "a calculated one from the Materials Project"}, "values": {"electron_mass_mₑ": 1.5, "electron_masses_by_direction_mₑ": {"at 11° from c": 0.89, "along b": 1.6, "at 11° from the normal to the bc plane": 4.1}, "electron_mass_within_layers_mₑ": 1.1, "electron_density_of_states_mass_mₑ": 1.7, "effective_density_of_conduction_states_at_300_K_per_cm3": 5.7e+19, "conduction_bottom_at": "Γ", "distance_to_the_next_conduction_band_eV": 0.28, "hole_mass_mₑ": 6.0, "hole_masses_by_direction_mₑ": {"along c": 3.0, "along b": 6.1, "normal to the bc plane": "over 50"}, "hole_mass_within_layers_mₑ": 4.0, "hole_density_of_states_mass_mₑ": 7.7, "effective_density_of_valence_states_at_300_K_per_cm3": 5.4e+20, "valence_top_at": "zone-boundary point k = (0.5, 0.5, 0)", "distance_to_the_next_valence_band_eV": 0.45}, "ground_state": {"method": "r²SCAN", "program": "dft", "energy_above_hull_meV_per_atom": 26, "magnetic_order": "none"}, "notes_on_the_results": {"notes": ["Holes, whose edge lies at the zone-boundary point k = (0.5, 0.5, 0): 2.99 mₑ along c, 6.14 along b and 500 normal to the bc plane, with a harmonic mean of 6.00. Within the layers the mass runs from 2.99 mₑ along c to 6.14 along b, with a harmonic mean of 4.02. Their density-of-states mass, with all bands and valleys, is 7.73 mₑ. At the edge's own wavevector, the next band lies 0.70 eV lower. Among the states within 0.1 eV of the edge, that vertical distance falls to about 0.45 eV.", "The remaining notes are on the crystal's structure and ground state.", "The crystal's relaxation moved far from the starting structure.", "Another structure of this formula, one from the Materials Project in space group P2/c, whose strongest bonds, judged by their lengths, form a three-dimensional network, lies 11 meV per atom below the crystal."]}, "run_times": {"this_property": ["r²SCAN single point with band energies, 5 runs (16 atoms, 36 k-points): from 8 s (bands at 59 k-points) to 58 s (bands at 320 k-points) on 16 vCPUs, summing to 2.7 min.", "r²SCAN single point with band energies (16 atoms, 36 k-points, bands at 1 k-point): 14 s on 4 vCPUs (Intel Xeon).", "BoltzTraP2, band interpolation and Boltzmann transport (16 atoms, 4 bands, 575 irreducible k-points): 5 s on 4 vCPUs (AMD EPYC).", "Together these used 44 vCPU-minutes."]}}